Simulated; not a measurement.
{"material": "amorphous Ti₉₁Al₉ oxide", "nominal_atomic_percent": {"Al": 3.05, "O": 66.16, "Ti": 30.8}, "how_its_cells_were_made": "The learned potential PET-MAD-S 1.6 cooled 6 melts of about 100 atoms (starting temperature 2800 to 3200 K) at 61 to 71 K/ps, with its pressure corrected to DFT's, to 45% of their starting temperature, and then to 300 K in a few ps. VASP, in r²SCAN+rVV10 without spin, then relaxed each glass's atoms and volume at 0 K. Springs kept the hot anions from pairing. So fast a quench leaves more disorder than a real glass has, and the composition may really crystallise or unmix.", "cell": "Number 3 of 6. One cell's values scatter about the glass's.", "atoms_in_the_cell": {"Al": 4, "O": 66, "Ti": 30}, "structure": {"method": "A learned potential's quench, last relaxed in r²SCAN+rVV10 by our DFT code.", "cubic_cell_side_angstrom": 10.357, "positions_angstrom": {"Al": [[8.14, 4.02, 2.73], [3.56, 6.35, 9.77], [8.76, 0.98, 8.15], [4.5, 1.06, 4.64]], "O": [[0.12, 0.51, 3.85], [2.84, 4.81, 4.28], [7.05, 0.82, 7.0], [5.83, 8.23, 2.54], [3.08, 7.44, 4.65], [9.07, 5.71, 6.04], [4.47, 5.91, 3.1], [7.06, 3.43, 6.8], [3.08, 0.21, 3.53], [9.62, 5.84, 9.4], [2.98, 7.97, 2.09], [8.02, 4.28, 0.9], [2.07, 5.39, 9.49], [4.96, 3.38, 8.71], [3.18, 8.18, 7.19], [6.23, 5.96, 6.13], [8.03, 2.33, 9.24], [10.26, 3.83, 7.96], [6.01, 2.7, 0.76], [2.64, 2.41, 10.2], [9.31, 8.42, 4.88], [2.6, 7.99, 9.8], [0.47, 7.22, 7.7], [4.1, 4.85, 0.42], [2.93, 0.13, 8.59], [5.82, 2.33, 4.6], [4.84, 6.0, 8.51], [1.33, 0.84, 6.08], [6.29, 6.01, 0.8], [5.18, 0.81, 9.28], [3.21, 2.36, 4.72], [6.5, 4.56, 3.19], [4.18, 0.31, 6.2], [0.73, 6.39, 4.48], [7.93, 0.41, 4.31], [1.81, 10.26, 0.78], [5.7, 8.77, 8.46], [8.74, 2.41, 2.44], [8.5, 3.47, 4.6], [8.59, 8.89, 2.47], [2.02, 5.44, 6.75], [0.04, 3.21, 0.21], [10.17, 8.6, 10.13], [7.52, 7.04, 3.88], [1.91, 5.2, 1.92], [4.47, 10.01, 0.95], [0.6, 7.62, 2.28], [7.27, 0.29, 1.37], [0.19, 1.24, 8.75], [7.82, 7.78, 10.24], [9.32, 1.63, 6.48], [9.12, 9.63, 7.27], [6.77, 8.69, 5.69], [0.81, 3.35, 5.39], [7.85, 10.21, 9.29], [4.08, 3.24, 2.47], [4.82, 7.64, 10.32], [7.03, 5.03, 8.95], [9.76, 0.5, 0.96], [9.31, 5.33, 3.14], [2.5, 2.71, 7.47], [1.21, 8.93, 5.85], [4.54, 4.1, 6.01], [5.46, 10.14, 3.82], [7.76, 7.47, 7.76], [1.57, 2.31, 2.23]], "Ti": [[6.09, 6.37, 2.58], [5.76, 4.57, 7.37], [0.76, 1.52, 0.22], [2.71, 9.94, 6.82], [8.5, 9.32, 0.57], [1.52, 8.56, 0.78], [9.91, 4.68, 4.86], [5.86, 4.31, 10.34], [7.63, 6.88, 5.85], [2.28, 6.52, 3.23], [9.41, 7.54, 8.78], [4.22, 9.3, 2.54], [8.93, 0.75, 2.71], [3.68, 2.01, 8.78], [2.76, 3.77, 1.32], [1.77, 1.48, 3.78], [6.7, 1.27, 10.26], [7.06, 9.43, 7.38], [7.04, 9.11, 3.85], [10.07, 10.01, 5.64], [8.92, 3.98, 9.78], [4.24, 9.35, 9.6], [7.43, 2.21, 5.56], [9.61, 7.28, 3.43], [0.61, 2.3, 7.14], [6.3, 7.02, 9.34], [4.74, 4.07, 3.89], [0.85, 5.42, 8.28], [2.71, 3.92, 5.82], [2.05, 7.28, 6.1]]}}, "density": {"method": "The volume that VASP's r²SCAN+rVV10 gave after the learned potential's quench.", "known_error": "It was 4% from the measured density (root mean square) in 45 oxide glasses and dense films.", "g_per_cm3": 3.89}, "thermal_conductivity": {"method": "Calculated by the harmonic theory of Allen and Feldman, in r²SCAN+rVV10 without spin, by our plane-wave PAW DFT code. That relaxed the cell's atoms again at its volume, to 0.003 eV/Å, and found its force constants by perturbation theory, at 500 eV and Γ. They were interpolated to 4×4×4 wavevectors, with the long-ranged forces of the Born charges. A mode's diffusivity sums its couplings to the others by the heat flux, and we gave that sum's delta function a Gaussian's standard deviation of 1.3 meV, which is four spacings of the lower half of the modes. The modes have Bose–Einstein statistics, and the structure is frozen at every temperature. Anharmonicity, the long free paths of sound waves, any electrons' heat and a film's interfaces are left out.", "known_error": "It usually reads low, and it failed its check on films. For about 55 bulk oxide glasses at room temperature, it gave a median 0.8 of the measured value, and 0.65 to 1.1 for eight in ten. About a quarter of those were measured as diffusivities, which we multiplied by our own heat capacities. For 19 oxide and nitride films the median was 0.8 too, but that range was 0.5 to 1.6, and it predicted the changes between one laboratory's films no better than assuming none. In–Zn and In–Ga–Zn oxides read 0.45 to 0.75, and no oxide of Hf or Zr could be checked. Other temperatures are nearly unchecked, and the cold values can be much lower still, as Si₃N₄'s was at 100 K.", "at_300_k_w_per_m_k": 1.24, "along_x_y_and_z_at_300_k_w_per_m_k": [1.22, 1.36, 1.14], "by_temperature_w_per_m_k": {"100 K": 0.53, "150 K": 0.8, "200 K": 0.998, "250 K": 1.14, "300 K": 1.24, "400 K": 1.37, "500 K": 1.44, "600 K": 1.49}}, "dielectric_response": {"method": "Perturbation theory in r²SCAN+rVV10 by our DFT code, on a shifted 2×2×2 mesh, with the ions' part from the harmonic modes at Γ. One soft mode can dominate that part in a cell.", "known_error": "These weren't themselves checked against measurements. In 356 oxide cells both constants were a median 2% above those of a method in VASP, whose static constant erred by about 25% against measured oxides. That one was 1.6 to 1.8 times too high for five of nine films with much La or Zr, and only 0.4 to 0.6 of the four highest measured constants, those of Nb₂O₅, SrTa₂O₆, LaLuO₃ and a bismuth borate.", "electronic_dielectric_constant": 5.36, "static_dielectric_constant": 29.9, "mean_born_charges_e": {"Al": 3.32, "O": -2.57, "Ti": 5.2}}, "run_times": ["r²SCAN+rVV10 relaxation, perturbation theory with a field and Allen–Feldman sums in our DFT code (100 atoms): 515 s on 16 vCPUs (AMD EPYC)."]}